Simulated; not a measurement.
{"formula": "CaPbCdO2Cl2", "space_group": "Cm", "property": "spin–orbit splittings at the band edges", "method": {"name": "r²SCAN with spin–orbit coupling", "program": "dft", "known_error": "In our tests on 11 semiconductors with no atom heavier than tellurium, r²SCAN's split-off energies were typically 5% under the measured ones (in Carrier and Wei, arXiv:cond-mat/0403409), while its gaps are usually too narrow, and its spin splittings have had only one test against measurement (Sakano et al., arXiv:1205.3005)."}, "notes": ["The bands, and so the gap, were made self-consistent with spin–orbit coupling, with no atom moved.", "Coordinates of k are in the reciprocal axes of the conventional cell.", "The remaining notes are on the crystal's structure and ground state.", "The gap in r²SCAN is typically 20 to 30% too narrow, by our tests.", "With spin–orbit coupling a gap in r²SCAN is usually too narrow, so it needn't be nearer the real one than the gap without."], "values": {"r²SCAN_gap_without_the_coupling_eV": 3.39, "r²SCAN_gap_with_the_coupling_eV": 3.17, "valence_top_at": "near k = (0.42, 0, −0.62)", "conduction_bottom_at": "near k = (1, 0, −0.33)", "valence_spin_splitting_meV": 29, "conduction_spin_splitting_meV": 96, "conduction_spin_splitting_coefficient_α_eV_Å": 0.43}, "structure": {"cell": {"a": 12.49, "b": 3.827, "c": 7.249, "beta": 122.68}, "sites": [["Ca", "2a", 0, 0, 0], ["Pb", "2a", 0.4065, 0, 0.5275], ["Cd", "2a", 0.2081, 0, 0.7557], ["O", "2a", 0.0264, 0, 0.7051], ["O", "2a", 0.3951, 0, 0.8266], ["Cl", "2a", 0.627, 0, 0.3803], ["Cl", "2a", 0.7854, 0, 0.0683]], "relaxed_in": "r²SCAN", "starting_structure": "a calculated one from the Open Quantum Materials Database"}, "ground_state": {"method": "r²SCAN", "program": "dft", "energy_above_hull_meV_per_atom": 20, "magnetic_order": "none"}, "notes_on_the_results": {"notes": ["Without the coupling, neither edge is a threefold level that lies clear of the other bands, so no split-off energy is given.", "Spins at the valence edge: the band's two branches lie 29 meV apart, with their spins along [0 1 0]. The edge is a valley away from the k-points at which time reversal makes them meet, so it has no linear coefficient. Of such points the band comes nearest to the edge at the zone-boundary point k = (0, 0, 0.5), 5.6 meV lower, near which its branches part by 2αk, with α of 0.10 eV Å along [1 0 −3] and next to nothing across it.", "Spins at the conduction edge: the band's two branches lie 96 meV apart. The edge lies 0.172 Å⁻¹ from the zone-boundary point k = (1, 0, −0.5), where time reversal makes them meet, and 36 meV lower than the band there. Near that point they part by 2αk, with a linear coefficient α of 0.43 eV Å along [0 1 0], 0.38 roughly along [1 0 3], and next to nothing at right angles to both. The spins circle round the point at right angles to k, in Rashba's pattern. Their component along any one axis makes up at most 52% of their squared length, with each direction of k weighted by its splitting squared. Rashba's pattern makes up 96% of the spins' squared length, with the same weights."]}, "run_times": {"this_property": ["r²SCAN+SOC single point with band energies (7 atoms, 72 k-points, with a search for the band edges over many further k-points): 12 s on 16 vCPUs (AMD EPYC)."]}}